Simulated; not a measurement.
{"formula": "Cs2MoBr2F4", "space_group": "I4/mmm", "property": "band gap", "method": {"name": "HSE06, without phonons or spin–orbit coupling", "program": "dft", "known_error": "In our one test on a magnet of a 4d or 5d metal HSE06's gap was about 2 eV wider than the measured one, and in 44 magnetic insulators of 3d metals it missed by 0.7 eV on average."}, "notes": ["Whether the gap is direct is judged in the zone of the magnetic cell, which is twice as large as the crystal's primitive cell and folds its bands.", "An atomic sphere holds only a third to three quarters of a 4d or 5d ion's spin.", "The remaining notes are on the crystal's structure and ground state.", "r²SCAN+U+rVV10 can choose the wrong magnetic order, or give one to a crystal that really has none."], "caution": "The crystal's structure or ground state is in some doubt; see the notes after the results.", "structure": {"cell": {"a": 7.13, "c": 8.741}, "sites": [["Cs", "4d", 0, 0.5, 0.25], ["Mo", "2a", 0, 0, 0], ["Br", "4e", 0, 0, 0.296], ["F", "8h", 0.1925, 0.1925, 0]], "relaxed_in": "r²SCAN+U+rVV10 (U = 2.7 eV on Mo)", "starting_structure": "a calculated one from the Alexandria database"}, "values": {"band_gap_eV": 2.5, "gap_type": "direct", "least_direct_gap_eV": 2.5, "sizes_of_the_largest_moments_within_atomic_spheres_μB": {"Mo": 1.05}}, "ground_state": {"method": "r²SCAN+U+rVV10", "program": "dft", "energy_above_hull_meV_per_atom": 10, "band_gap_eV": 2.13, "magnetic_order": "antiferromagnetic"}, "notes_on_the_results": {"notes": ["The remaining notes are on the crystal's structure and ground state.", "The gap in r²SCAN+U+rVV10 may be too narrow, but a U on Mo or W can also open a gap in a crystal that is really a metal."]}, "run_times": {"this_property": ["HSE06 single point with band energies (18 atoms, 3×3×3 k-mesh, bands at 6 k-points, spin-polarised): 41 s on 16 vCPUs (Intel Xeon).", "HSE06 single point with band energies (18 atoms, 3×3×3 k-mesh, bands at 6 k-points, spin-polarised): 40 s on 32 vCPUs (Intel Xeon).", "PBEsol+U single point, 2 runs (18 atoms, 8 k-points, spin-polarised): 16 to 18 s each on 4 vCPUs (Intel Xeon).", "PBEsol+U search for the lowest filling of the orbitals (18 atoms, 8 k-points, spin-polarised, light settings): 50 s on 4 vCPUs (Intel Xeon).", "Together these used 38 vCPU-minutes."]}}